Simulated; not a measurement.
{"formula": "Ba3PtN", "space_group": "P2_1/m", "property": "relaxed structure and formation energy", "method": {"name": "r²SCAN+rVV10", "program": "dft"}, "notes": ["A learned potential took the relaxation's first steps, and DFT finished it. No distortion of lower symmetry was looked for, except any that an order of spins or orbitals brings, so the crystal may be unstable against one.", "In our tests the cohesive energies of 22 transition metals missed by 0.4 eV per atom on average, and a compound carries its elements' errors in proportion.", "A label such as Ba1 counts that element's sites, in the structure's order.", "The formation energy is relative to bcc Ba, fcc Pt and N₂ molecules.", "Our list of phases has no other structure of this formula, so none was compared."], "caution": "Some of these results are doubtful; see the notes after them.", "values": {"formation_energy_eV_per_atom": -0.604, "energy_above_hull_meV_per_atom": 119, "cohesive_energy_eV_per_atom": 4.12, "band_gap_eV": 0.0, "states_at_fermi_level_per_eV_per_atom": 0.13, "unenhanced_sommerfeld_coefficient_mJ_per_K2_per_mol_of_atoms": 0.31, "density_g_per_cm3": 5.62, "volume_Å3_per_atom": 36.72, "magnetic_order": "antiferromagnetic", "kind_of_order_is_decided_in_this_method": true, "net_moment_μB_per_formula_unit": 0.0, "dimensions_of_bonding": 3, "is_polar": false, "nearest_neighbours_Å": {"Ba–N": 2.48, "Ba–Pt": 3.12}, "neighbours": {"Ba1": "3 N (2 at 2.67 and 1 at 2.94 Å) and 1 Pt at 3.16 Å", "Ba2": "1 N at 2.48 Å and 2 Pt at 3.14 Å", "Ba3": "1 N at 2.67 Å and 3 Pt (2 at 3.12 and 1 at 3.20 Å)", "Pt": "6 Ba at 3.12 to 3.20 Å [octahedron, angles 75 to 101°]", "N": "5 Ba (1 at 2.48, 3 at 2.67 and 1 at 2.94 Å) [NBa₅ trigonal bipyramid]"}, "shortest_distances_of_other_pairs_Å": {"Ba–Ba": 3.61}, "lowest_mixture_of_other_formulas": [{"formula": "Ba2N", "space_group": "R-3m", "share_of_atoms": 0.6, "formation_energy_eV_per_atom": -0.637, "structure_is_from": "the Materials Project"}, {"formula": "BaPt", "space_group": "P6_3/mmc", "share_of_atoms": 0.4, "formation_energy_eV_per_atom": -0.852, "structure_is_from": "the Materials Project"}], "energy_above_that_mixture_meV_per_atom": 119}, "structure": {"cell": {"a": 7.398, "b": 4.569, "c": 11.257, "beta": 105.2}, "sites": [["Ba", "2e", 0.1549, 0.25, 0.1023], ["Ba", "2e", 0.2838, 0.25, 0.7763], ["Ba", "2e", 0.74, 0.25, 0.6135], ["Pt", "2e", 0.5121, 0.25, 0.3294], ["N", "2e", 0.9837, 0.25, 0.8355]], "relaxed_in": "r²SCAN+rVV10", "before_relaxation": {"source": "a calculated one from the Alexandria database", "space_group": "P2_1/m", "cell": {"a": 7.689, "b": 4.725, "c": 11.199, "beta": 104.68}, "sites": [["Ba", "2e", 0.1518, 0.25, 0.1016], ["Ba", "2e", 0.2597, 0.25, 0.7558], ["Ba", "2e", 0.7259, 0.25, 0.6146], ["Pt", "2e", 0.5114, 0.25, 0.321], ["N", "2e", 0.9816, 0.25, 0.8382]]}}, "notes_on_the_results": {"notes": ["The hull is built from a list of measured and predicted phases of these elements, in the same method. Most of those were relaxed by a learned potential and then loosely by DFT, which in a few left the potential's cell as it was. Unlike the crystal, the competing phases and elements weren't searched for opposed orders of spins that no one atom holds, which could lower some of them.", "The states at the Fermi level are averaged over about 0.1 eV. Its bands overlap so little that this average may be what gives it most of them, so they and the Sommerfeld coefficient are only rough.", "Through its 3 N, Ba1 shares edges with 2 Ba, and corners with 8 Ba (Ba–N–Ba 92 to 164°). Through their 1 N, Ba2 and Ba3 each share corners with 4 Ba (Ba–N–Ba 92 to 164°). That count leaves out Pt.", "Each spin is spread over several atoms or lies between them. The spin density's absolute value adds up to 0.58 μB per formula unit, and the moments within atomic spheres, without their signs, to 0.02. The state that counts as parallel spins has a net moment of 0.52 μB per formula unit. DFT often gives a metal weak moments that the real one lacks, so this one's may not be real.", "In its magnetic order, a distortion strains the crystal by up to 1.3% and shifts atoms by up to 0.07 Å, which is averaged out in the structure that is given.", "Any gap is under 0.05 eV, as the valence and conduction bands touch or nearly do. They are at most 0.01 eV apart.", "Its bands and formation energy have no values with spin–orbit coupling, since the further runs for that didn't find the crystal's magnetic state again. Those runs have no gap, with the coupling or without it.", "Its bands, in r²SCAN+rVV10, touch or overlap only slightly, and that functional can close a real gap.", "The calculation leaves out spin–orbit coupling, which would change its few states at the Fermi level."], "on_the_method": {"known_error": "On compounds with a large volume per atom in our tests, it missed measured formation enthalpies by 0.06 eV per atom and volumes by 1.7% on average. Its competing phases and elements may have used any of our builds. Put on one zero, their energies agreed within 0.13 meV per atom in nine of ten, but about one magnetic run in fifty ended in another state."}}, "run_times": {"relaxation_and_ground_state": ["The learned potential PET-MAD, first guess at the structure, which DFT may not use (10 atoms): 12 s on 4 vCPUs (AMD EPYC).", "r²SCAN+rVV10 single point, 2 runs (10 atoms): 20 s (96 k-points, light settings) and 29 s (30 k-points, spin-polarised) on 4 vCPUs (Intel Xeon).", "r²SCAN+rVV10 single point, 8 runs (spin-polarised, light settings): from 6 s (10 atoms, 96 k-points) to 33 s (20 atoms, 48 k-points) on 16 vCPUs, summing to 2.8 min.", "r²SCAN+rVV10 relaxation, 5 runs (10 atoms): from 24 s (270 k-points, 6 steps) to 67 s (120 k-points, spin-polarised, 6 steps) on 16 vCPUs (Intel Xeon), summing to 3.2 min.", "r²SCAN+rVV10 single point, 25 runs (spin-polarised): from 9 s (10 atoms, 36 k-points, light settings) to 5.5 min (20 atoms, 120 k-points) on 4 vCPUs (Intel Xeon), summing to 23 min.", "r²SCAN+rVV10 single point, 3 runs (20 atoms, spin-polarised): from 83 s (120 k-points) to 2.0 min (135 k-points) on 16 vCPUs (Intel Xeon), summing to 4.9 min.", "r²SCAN+rVV10 relaxation (20 atoms, 120 k-points, spin-polarised, 6 steps): 4.8 min on 16 vCPUs (Intel Xeon).", "r²SCAN+rVV10 single point with band energies, 3 runs (20 atoms, 120 k-points, spin-polarised): from 2.2 min (bands at 45 k-points) to 3.7 min (bands at 96 k-points) on 16 vCPUs (Intel Xeon), summing to 8.2 min.", "r²SCAN+rVV10 single point with density of states (20 atoms, 32 k-points, 256-point k-mesh for the density of states, spin-polarised): 3.4 min on 16 vCPUs (Intel Xeon).", "r²SCAN+rVV10+SOC single point with density of states (20 atoms, 32 k-points, 256-point k-mesh for the density of states): 16 min on 32 vCPUs (Intel Xeon).", "r²SCAN+rVV10+SOC single point with band energies (20 atoms, 32 k-points, bands at 12 k-points): 6.5 min on 32 vCPUs (Intel Xeon).", "Together these used 21 vCPU-hours."]}}